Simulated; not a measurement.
{"formula": "Ca8Ir2In", "space_group": "C2", "property": "Mössbauer parameters", "of": {"nucleus": "193Ir"}, "method": {"name": "r²SCAN", "program": "dft", "known_error": "These runs use's own PAW data, which differ from the ground state's."}, "notes": ["Spin–orbit coupling is left out, which can move the gradients at and beside Ir and In. In our tests it moved some heavy elements' by next to nothing, and Bi's in Bi₂Se₃ by over half."], "structure": {"cell": {"a": 9.185, "b": 13.595, "c": 6.744, "beta": 124.59}, "sites": [["Ca", "4c", 0.1012, 0, 0.3054], ["Ca", "4c", 0.1556, 0.3661, 0.9068], ["Ca", "4c", 0.2006, 0.6409, 0.0126], ["Ca", "4c", 0.2133, 0.7494, 0.5131], ["Ir", "2a", 0, 0.1915, 0], ["Ir", "2a", 0, 0.8166, 0], ["In", "2b", 0, 0.5392, 0.5]], "relaxed_in": "r²SCAN", "starting_structure": "a calculated one from the Alexandria database"}, "values": {"sites": {"Ir1": {"isomer_shift_mm_per_s": 2.32, "quadrupole_splitting_mm_per_s": 1.38, "Vzz_1e21_V_per_m2": 8.95, "asymmetry": 0.1, "Vzz_axis": "at 27° to its shortest bond (to Ca)"}, "Ir2": {"isomer_shift_mm_per_s": 2.19, "quadrupole_splitting_mm_per_s": -1.34, "Vzz_1e21_V_per_m2": -8.42, "asymmetry": 0.46, "Vzz_axis": "at 61° to its shortest bond (to Ca)"}}, "mean_isomer_shift_mm_per_s": 2.26}, "ground_state": {"method": "r²SCAN", "program": "dft", "energy_above_hull_meV_per_atom": 62, "magnetic_order": "none"}, "notes_on_the_results": {"notes": ["The parameters are for atoms at rest. Velocities are for the γ ray of 73 keV. The splitting has the sign of eQVzz, for the ground level's tabulated quadrupole moment Q of +751 mb (Stone, IAEA, INDC(NDS)-0833, 2021). A site's number counts its element's sites in the structure's order.", "By Löwdin's projections in the DFT code, Ir1's d orbitals hold 8.42 electrons, and dxy + dx²−y² − (dxz + dyz)/2 − dz² is +0.01, with z along the axis of Vzz; Ir2's d orbitals hold 8.43 electrons, and dxy + dx²−y² − (dxz + dyz)/2 − dz² is −0.01, with z along the axis of Vzz. These counts move charge from anions to cations, so they compare only between sites with like neighbours, and to about 0.03 electron. A positive imbalance makes Vzz more positive, but uneven p orbitals, which aren't counted, often outweigh it.", "The isomer shift is against Ir metal, from the density at the nucleus by a straight line that is fitted to the measured shifts of 7 sites. So few sites make the known error itself unsure, and five of them are complex ions, which we calculated in salts of our own choice."]}, "run_times": {"this_property": ["r²SCAN single point with electric field gradients (11 atoms, 588 k-points): 2.4 min on 4 vCPUs (Intel Xeon).", "r²SCAN single point with electric field gradients on a coarser k-mesh as a check (11 atoms, 288 k-points): 1.8 min on 4 vCPUs (Intel Xeon).", "r²SCAN single point (11 atoms, 288 k-points): 28 s on 16 vCPUs (AMD EPYC).", "Together these used 24 vCPU-minutes."]}}